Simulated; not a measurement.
{"formula": "Pr2Pd2Pb", "space_group": "P4/mbm", "property": "orbital make-up of the electronic states", "method": {"name": "r²SCAN, with Löwdin's projections of the states", "program": "our DFT code", "known_error": "In our tests on 61 crystals, our DFT code and VASP agreed within 0.05 eV on a centre and 1 point on a share nine times in ten, but another choice of orbitals often changes a share by 10 to 60% of itself, and typically moves a centre by 0.1 eV, or by 0.3 for an early metal's d and 0.7 for a metal's p."}, "notes": ["Our DFT code projects the states on free atoms' orbitals, made orthogonal by Löwdin's method, and our own script averages over energy, so counts and shares are approximate.", "A shell's centre is the mean energy of the middle 80% of its filled states, over all its element's atoms, and its marks are the means around their 10% and 90% points. Its count includes its share of the bonds, so a formally empty shell has one too.", "Energies are from the Fermi level, and states are counted down to −12 eV, or −17 for Pr 5d, Pb 6s and Pb 6p. A shell may have gaps between its marks, so its centre is a mean and needn't be a level. Weight in a distant band can pull a mark far out, and the centre too.", "Densities of states are of both spins, and are converged to about 5%, except beside narrow peaks and in dips. Those at the Fermi level are averaged over about 0.1 eV, so beside a steep edge they take in its tail.", "The rest of the states lies in shells that aren't named, such as most elements' outer s, or in no orbital, as between the atoms. Most metals' empty p shells aren't projected on, so their neighbours' counts and shares take in part of that weight.", "The d shell of Pr is wide enough to take in part of the neighbours' states, so its weight in the filled states and at the Fermi level can be too high.", "These states are calculated without spin–orbit coupling, which would split Pb 6p.", "The remaining notes are on the crystal's structure and ground state.", "Pr is calculated as trivalent, with its 4f electrons held in the core, so their moment and levels are left out. Its PAW file is pslibrary's, regenerated with an added f projector that was set by agreement with VASP.", "The ground state's values with spin–orbit coupling are our DFT code's without it, plus the changes that VASP finds in r²SCAN, since our DFT code can't add it with our PAW files that hold 4f electrons in the core."], "structure": {"cell": {"a": 7.996, "c": 3.858}, "sites": [["Pr", "4g", 0.1769, 0.6769, 0], ["Pd", "4h", 0.3773, 0.8773, 0.5], ["Pb", "2b", 0, 0, 0.5]], "relaxed_in": "r²SCAN", "starting_structure": "a measured one from the Crystallography Open Database"}, "values": {"filled_shells": {"Pr 5d": {"electrons_per_atom": 2.1, "centre_eV": -2.37, "lower_mark_eV": -4.9, "upper_mark_eV": -0.3}, "Pd 4d": {"electrons_per_atom": 9.3, "centre_eV": -3.23, "lower_mark_eV": -4.1, "upper_mark_eV": -2.2}, "Pb 6s": {"electrons_per_atom": 1.6, "centre_eV": -8.82, "lower_mark_eV": -9.4, "upper_mark_eV": -5.2}, "Pb 6p": {"electrons_per_atom": 2.8, "centre_eV": -2.21, "lower_mark_eV": -4.0, "upper_mark_eV": -0.5}}, "states_at_the_fermi_level_per_eV_per_atom": 0.56, "mean_states_per_eV_per_atom_in_ranges_from_the_fermi_level": {"−1.5 to 0 eV": 0.5, "−0.3 to 0 eV": 0.49, "0 to 0.3 eV": 0.67, "0 to 1.5 eV": 0.62}, "shares_at_the_fermi_level_percent": {"Pr 5d": 55, "Pb 6p": 17, "Pd 4d": 10, "Pb 6s": 1, "the rest": 17}, "states_at_the_fermi_level_per_eV_per_atom_of_its_element": {"Pr 5d": 0.76, "Pd 4d": 0.14, "Pb 6s": 0.032, "Pb 6p": 0.48}}, "ground_state": {"method": "r²SCAN", "program": "our DFT code", "energy_above_hull_meV_per_atom": 0, "magnetic_order_without_4f_moments": "none"}, "notes_on_the_results": {"notes": ["Within 1.5 eV of the Fermi level the density of states, per eV and atom and averaged over about 0.1 eV, is highest (1.12) at +1.45 eV. Within 1.5 eV of the Fermi level it is lowest (0.41) at −1.10 eV."]}, "run_times": {"this_property": ["Our DFT code, r²SCAN single point with density of states (10 atoms, 225 k-points, 1,377-point k-mesh for the density of states): 22 s on 16 vCPUs (AMD EPYC)."]}}